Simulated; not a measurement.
{"formula": "Sr2LaCu3O6", "space_group": "P4/mmm", "property": "magnetic ordering temperature, exchange couplings and magnons", "method": {"name": "r²SCAN linear response, with a classical Monte Carlo", "program": "The DFT code and UppASD 6.0.2"}, "notes": ["The spins are turned slightly, with all the electrons free to relax, and the energy is mapped on E = −Σ J e·e over pairs of unit vectors, so a positive J favours parallel spins.", "The magnons are from linear spin-wave theory without anisotropy.", "The response leaves out the U with which the crystal was relaxed.", "The Curie–Weiss temperature is much rougher than an ordering temperature, and can have the wrong sign where couplings compete.", "A coupling's neighbours are the number of such pairs that an atom of its first site has, on average.", "With the same couplings, quantum spins S would have mean-field and Curie–Weiss temperatures (S + 1)/S times as large as these classical ones.", "An element's sites are numbered as they come in the structure.", "The remaining notes are on the crystal's structure and ground state.", "In our tests on ten oxides and oxychlorides of divalent Cu, the gap in r²SCAN with a U missed measured ones by 0.4 eV on average, and was from 1.0 too narrow to 0.4 too wide.", "r²SCAN+U can choose the wrong magnetic order, or give one to a crystal that really has none."], "caution": "Some of these results are doubtful; see the notes after them.", "structure": {"cell": {"a": 3.847, "c": 11.712}, "sites": [["Sr", "2g", 0, 0, 0.3044], ["La", "1a", 0, 0, 0], ["Cu", "1d", 0.5, 0.5, 0.5], ["Cu", "2h", 0.5, 0.5, 0.1567], ["O", "2h", 0.5, 0.5, 0.3458], ["O", "4i", 0, 0.5, 0.1377]], "relaxed_in": "r²SCAN+U (U = 3 eV on Cu)", "starting_structure": "a calculated one from the Alexandria database"}, "values": {"neel_temperature_K": 213, "mean_field_temperature_K": 378, "curie_weiss_temperature_K": -330, "model_keeps_the_order": true, "magnon_bandwidth_meV": 420, "fastest_magnon_speed_km_per_s": 130, "slowest_magnon_speed_km_per_s": 12, "mean_spins_with_what_they_induce_μB": {"Cu2": 0.65}, "chief_couplings": [{"pair": "Cu2–Cu2", "distance_Å": 3.67, "neighbours": 1, "spins": "opposed", "J_meV": -1.6}, {"pair": "Cu2–Cu2", "distance_Å": 3.85, "neighbours": 4, "spins": "opposed", "J_meV": -20.1}, {"pair": "Cu2–Cu2", "distance_Å": 5.32, "neighbours": 4, "spins": "parallel", "J_meV": 0.41}, {"pair": "Cu2–Cu2", "distance_Å": 5.44, "neighbours": 4, "spins": "parallel", "J_meV": 5.4}, {"pair": "Cu2–Cu2", "distance_Å": 7.69, "neighbours": 4, "spins": "parallel", "J_meV": -5.1}, {"pair": "Cu2–Cu2", "distance_Å": 8.04, "neighbours": 1, "spins": "opposed", "J_meV": -0.03}, {"pair": "Cu2–Cu2", "distance_Å": 8.6, "neighbours": 8, "spins": "opposed", "J_meV": -1.3}, {"pair": "Cu2–Cu2", "distance_Å": 10.88, "neighbours": 4, "spins": "parallel", "J_meV": 2.0}]}, "ground_state": {"method": "r²SCAN+U", "program": "dft", "energy_above_hull_meV_per_atom": 36, "magnetic_order": "antiferromagnetic"}, "notes_on_the_results": {"notes": ["In this calculation it is an insulator, with a gap of 0.43 eV. That is judged on a k-mesh, between whose points so narrow a gap may close.", "All of one atom's couplings add up to: Cu2 +97.7 meV. In such a sum each counts as positive where it favours this order. The model fades them out between 7 and 14 Å, and each sum is of the faded ones, though the chief couplings are given whole. In the model, parallel spins lie 92 meV per spin above this order, with the structure held.", "In the model this order is stable against every small turn, so no spiral, canting or other order lies lower.", "In one direction its order has next to no stiffness, since its layers or chains are hardly coupled or since couplings cancel, and a lone layer or chain of such spins never quite orders. So the Monte Carlo's figure is only an estimate: the temperature at which the order spreads across the finite sample that was simulated, or across one of its layers. Whether and where the real crystal orders would depend on its anisotropy and on quantum fluctuations, which are left out.", "The response is on a k-mesh of 72 points, with a smearing of 0.05 eV.", "On Cu, r²SCAN's magnons are probably too high, as Sr₂CuO₂Cl₂'s are by nearly half."]}, "run_times": {"this_property": ["r²SCAN single point (24 atoms, 75 k-points, spin-polarised, light settings): 44 s on 4 vCPUs (Intel Xeon).", "r²SCAN single point with exchange couplings (24 atoms, 72 k-points, spin-polarised): 2.0 min on 16 vCPUs (Intel Xeon).", "UppASD, classical Heisenberg Monte Carlo temperature scan with the model's ground state and spin waves (4 spins and 248 couplings per cell, supercells of some thousands of spins): 4.5 min on 2 vCPUs (AMD EPYC).", "Together these used 44 vCPU-minutes."]}}